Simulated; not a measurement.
{"formula": "Rh2InAs", "space_group": "P2_1/c", "property": "plasma frequency and Fermi velocity", "method": {"name": "r²SCAN", "program": "The DFT code and BoltzTraP2 26.3.1", "known_error": "In our tests on 28 metals, its plasma frequencies missed the measured ones by 13% in the median and were mostly too high, most of all in the magnets Fe and FeSn, at 1.7 and 2.6 times the measured."}, "notes": ["BoltzTraP2 interpolated the bands from 1568 irreducible k-points. The sums over the Fermi surface are at 300 K, without spin–orbit coupling. The plasma frequency is Drude's, unscreened. All electrons are taken to have one mean free path λ, which isn't calculated. Correlations that make electrons heavier are left out."], "structure": {"cell": {"a": 7.448, "b": 6.366, "c": 5.729, "beta": 89.91}, "sites": [["Rh", "4e", 0.0887, 0.212, 0.4895], ["Rh", "4e", 0.3213, 0.7165, 0.0095], ["In", "4e", 0.3887, 0.1088, 0.2142], ["As", "4e", 0.1246, 0.5566, 0.2969]], "relaxed_in": "r²SCAN", "starting_structure": "a calculated one from the Alexandria database"}, "values": {"plasma_frequency_eV": 3.34, "rms_fermi_velocity_1e5_m_per_s": 4.12, "resistivity_times_mean_free_path_1e-16_ohm_m2": 20.0, "lowest_plasma_frequency_eV": 2.25, "highest_plasma_frequency_eV": 4.44, "resistivity_times_mean_free_path_along_best_axis_1e-16_ohm_m2": 12.0, "resistivity_times_mean_free_path_along_worst_axis_1e-16_ohm_m2": 39.1}, "ground_state": {"method": "r²SCAN", "program": "dft", "energy_above_hull_meV_per_atom": 0, "magnetic_order": "none"}, "notes_on_the_results": {"notes": ["The plasma frequency is 4.44 eV at 4° from a, 2.94 along b and 2.25 at 4° from the normal to the ab plane, with a root mean square of 3.34. On their own k-mesh, these sums have 0.43 states per eV and atom at the Fermi level.", "The resistivity times λ is 12.0 × 10⁻¹⁶ Ω m² at 5° from a, 24.4 along b and 39.1 at 5° from the normal to the ab plane, with a harmonic mean of 20.0."]}, "run_times": {"this_property": ["r²SCAN single point with band energies, 8 runs (16 atoms, 160 k-points): from 25 s (bands at 86 k-points) to 2.6 min (bands at 320 k-points) on 16 vCPUs (Intel Xeon), summing to 10 min.", "BoltzTraP2, band interpolation and Boltzmann transport, 4 runs (16 atoms, 6 bands): from 3 s (86 irreducible k-points) to 10 s (1,568 irreducible k-points) on 4 vCPUs (Intel Xeon), summing to 19 s.", "Together these used 2.7 vCPU-hours."]}}